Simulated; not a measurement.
{"formula": "C10H12AgF4N2NbO3", "space_group": "Cmme", "property": "refractive index and optical absorption", "method": {"name": "r²SCAN+rVV10 by independent particles, moved to HSE06's gap, without excitons, local fields, phonons or spin–orbit coupling", "program": "dft", "known_error": "In our tests on 54 crystals with direct gaps over 1.2 eV, it missed the refractive index measured below the gap by 3% on average, while Abbe numbers were about a quarter too high, and absorption near the edge was often only half the measured."}, "notes": ["Local fields would lower the index and the absorption most for light polarised perpendicular to its chains.", "The onsets share the error of HSE06's gap. In our tests on 25 oxides of early transition metals to which it gave 2 to 4 eV, HSE06 missed the measured gap, mostly an edge of absorption, by 0.4 eV on average, and was usually too wide.", "Coordinates of k are in the reciprocal axes of the conventional cell.", "The remaining notes are on the crystal's structure and ground state.", "r²SCAN+rVV10 puts Cu's and Ag's filled d levels too high, so such a compound's gap is typically 0.6 to 1.1 eV too narrow, and can close."], "caution": "Some of these results are doubtful; see the notes after them.", "structure": {"cell": {"a": 15.96, "b": 22.544, "c": 3.871}, "sites": [["Ag", "4e", 0.25, 0.25, 0], ["Nb", "4g", 0, 0.25, 0.4401], ["C", "8j", 0.25, 0.0326, 0], ["C", "16o", 0.1827, 0.0643, 0.8635], ["C", "16o", 0.1851, 0.1256, 0.8675], ["O", "4g", 0, 0.25, 0.9784], ["O", "8m", 0, 0.0512, 0.2183], ["N", "8j", 0.25, 0.1559, 0], ["H", "8m", 0, 0.049, 0.9697], ["H", "8m", 0, 0.0932, 0.2718], ["H", "16o", 0.1298, 0.0414, 0.7488], ["H", "16o", 0.1344, 0.1517, 0.7604], ["F", "8m", 0, 0.1642, 0.4915], ["F", "8n", 0.1201, 0.25, 0.495]], "relaxed_in": "r²SCAN+rVV10", "starting_structure": "a measured one from the Crystallography Open Database"}, "values": {"refractive_index_at_long_wavelengths": 1.72, "electronic_permittivity": 2.97, "refractive_index_at_589_nm": 1.76, "refractive_index_at_589_nm_by_polarisation": {"along a": 1.75, "along b": 1.87, "along c": 1.66}, "birefringence_at_long_wavelengths": 0.178, "birefringence_at_589_nm": 0.202, "abbe_number": 26, "onset_of_direct_absorption_at_1_per_μm_eV": 3.87, "onset_above_band_gap_eV": 0.68, "onset_of_direct_absorption_at_10_per_μm_eV": 4.94, "direct_absorption_at_589_nm_per_μm": 0, "efficiency_of_an_ideal_solar_cell_0.5_μm_thick_by_direct_absorption_percent": 0.4}, "ground_state": {"method": "r²SCAN+rVV10", "program": "dft", "energy_above_hull_meV_per_atom": 194, "magnetic_order": "none"}, "notes_on_the_results": {"notes": ["Every transition is moved up by 1.17 eV, which makes the least direct gap 3.39 eV, as in HSE06. The band gap in HSE06 is 3.19 eV, and without phonons nothing is absorbed between the two.", "The transition across r²SCAN+rVV10's least direct gap, at the zone-boundary point k = (0, 0, 0.5), is weak: its Kane energy 2|p|²/m is 0.03 eV, as a mean over polarisations (0.00 along a, 0.00 along b and 0.09 along c). That is summed over the 2 transitions within about 0.03 eV of the lowest. The first transition at that point whose mean Kane energy is 1 eV or more lies 1.60 eV higher.", "Direct absorption that is under 1 per μm, but can still matter in a thick piece, begins at the least direct gap of 3.39 eV.", "Some polarisation reaches 1 per μm at 3.44 eV, but from 3.54 to 3.83 eV none does, and only at 4.75 eV do they all. By axis, it is first reached at 3.91 eV along a, 4.75 eV along b and 3.44 eV along c. In between, the strongest absorption falls back to 0.20 per μm, at 3.78 eV.", "Up to 10 eV, the mean ε₂, smoothed by 0.1 eV, has peaks of 3.1 at 5.1 eV, 4.8 at 6.5 eV and 2.4 at 8.3 eV.", "Sunlight (AM1.5G) offers 1.1 mA/cm² above the band gap of 3.19 eV, of which a film 500 nm thick on a mirror, with no reflection at its front, absorbs 0.2 by direct transitions. With only the radiative loss of a perfect absorber with that gap, a film's efficiency would be 0.4%.", "A weaker band lies below the main absorption, and the onset at 1 per μm may be either's.", "The remaining notes are on the crystal's structure and ground state.", "The crystal's relaxation began in space group C2/m with 66 atoms in the primitive cell, and ended within 0.03 Å of the higher symmetry of space group Cmme."]}, "run_times": {"this_property": ["HSE06 single point with band energies (66 atoms, 18 k-points, bands at 4 k-points): 33 s on 32 vCPUs (AMD EPYC).", "r²SCAN+rVV10 single point with independent-particle optics (66 atoms, 24 k-points, 6-point k-mesh for the optics, 315 bands, k·p interpolation between the k-points): 61 s on 16 vCPUs (AMD EPYC).", "r²SCAN+rVV10 single point with independent-particle optics (66 atoms, 24 k-points, 1 k-point for the optics, 97 empty bands): 44 s on 16 vCPUs (AMD EPYC).", "Together these used 46 vCPU-minutes."]}}